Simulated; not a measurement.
{"series": "dissociative adsorption, as the crystal changes (reaction: Ga(C₂H₅)₃(g) → Ga(C₂H₅)₂* + C₂H₅*; face: (111)B-2×2; cover of the other sites: none; at two atoms of one trimer (bare As and bare As))", "what_changes": "the crystal", "about": "These values are gathered from the members' own records, and the series may have further members that aren't given here. A pair of members is compared in the methods that have both. The methods disagree on it if two put it in opposite orders, each by more than any stated margin, and it's otherwise too close to tell if one is within that margin. Signs are counted likewise. A percentage is null where the mean size is within the margin. Agreement between methods doesn't show that they're right.", "quantities": [{"quantity": "the barrier from the lowest earlier minimum on the surface to the saddle, in eV", "methods_and_checks": ["Plane-wave PAW DFT on slabs in the DFT code, with no zero-point terms. A learned potential proposed the structures, r²SCAN+rVV10 converged them, and any other method is a single point on those. This sort of step missed our check against measurements. Against 3 measured activation energies of hydrides' and HCl's sticking on Si(001) and Ge(001), with zero-point terms added and the lowest of our mechanisms for each, r²SCAN+rVV10 was off by 0.33 eV on average (98% of their mean size), and too low in each. On the same structures the error was 0.26 eV (77%) in HSE06-D3(BJ), 0.21 eV (62%) in rev-vdW-DF2, 0.19 eV (57%) in RPBE. An apparent activation energy of sticking is only a rough measure of the saddle's energy from the gas. RPBE has no dispersion term, so can put a state that dispersion binds, as it does a large adsorbed molecule, far too high. The methods' agreement is therefore also counted without it."], "members": [{"member": "GaAs", "note": "Its own record lists a doubt. ", "r²SCAN+rVV10": 1.32, "HSE06-D3(BJ)": 1.44, "rev-vdW-DF2": 1.21, "RPBE": 1.15, "ωB97M-V": 1.55}, {"member": "InAs", "note": "Its own record lists a doubt. ", "r²SCAN+rVV10": 1.38, "HSE06-D3(BJ)": 1.57, "rev-vdW-DF2": 1.29, "RPBE": 1.06, "ωB97M-V": 1.64}], "agreement": {"margin": 0.03, "all methods but RPBE": {"on_each_member's_sign": {"agree": 2, "disagree": 0}, "on_each_pair's_order": {"agree": 1, "disagree": 0}}, "all methods": {"on_each_member's_sign": {"agree": 2, "disagree": 0}, "on_each_pair's_order": {"agree": 0, "disagree": 1}}, "HSE06-D3(BJ) against r²SCAN+rVV10": {"on_each_member's_sign": {"agree": 2, "disagree": 0}, "on_each_pair's_order": {"agree": 1, "disagree": 0}, "mean_difference": 0.155, "mean_absolute_difference_as_percent_of_the_mean_size": 11.5, "mean_absolute_difference_in_changes_between_members_as_percent_of_their_mean_size": 116.7}, "rev-vdW-DF2 against r²SCAN+rVV10": {"on_each_member's_sign": {"agree": 2, "disagree": 0}, "on_each_pair's_order": {"agree": 1, "disagree": 0}, "mean_difference": -0.1, "mean_absolute_difference_as_percent_of_the_mean_size": 7.4, "mean_absolute_difference_in_changes_between_members_as_percent_of_their_mean_size": 33.3}, "ωB97M-V against r²SCAN+rVV10": {"on_each_member's_sign": {"agree": 2, "disagree": 0}, "on_each_pair's_order": {"agree": 1, "disagree": 0}, "mean_difference": 0.245, "mean_absolute_difference_as_percent_of_the_mean_size": 18.1, "mean_absolute_difference_in_changes_between_members_as_percent_of_their_mean_size": 50.0}, "RPBE against r²SCAN+rVV10": {"on_each_member's_sign": {"agree": 2, "disagree": 0}, "on_each_pair's_order": {"agree": 0, "disagree": 1}, "mean_difference": -0.245, "mean_absolute_difference_as_percent_of_the_mean_size": 18.1, "mean_absolute_difference_in_changes_between_members_as_percent_of_their_mean_size": 250.0}}}, {"quantity": "the largest rise on the whole way from the reactants to the products, any desorption included, in eV", "methods_and_checks": ["Plane-wave PAW DFT on slabs in the DFT code, with no zero-point terms. A learned potential proposed the structures, r²SCAN+rVV10 converged them, and any other method is a single point on those. This sort of step missed our check against measurements. Against 3 measured activation energies of hydrides' and HCl's sticking on Si(001) and Ge(001), with zero-point terms added and the lowest of our mechanisms for each, r²SCAN+rVV10 was off by 0.33 eV on average (98% of their mean size), and too low in each. On the same structures the error was 0.26 eV (77%) in HSE06-D3(BJ), 0.21 eV (62%) in rev-vdW-DF2, 0.19 eV (57%) in RPBE. An apparent activation energy of sticking is only a rough measure of the saddle's energy from the gas. RPBE has no dispersion term, so can put a state that dispersion binds, as it does a large adsorbed molecule, far too high. The methods' agreement is therefore also counted without it."], "members": [{"member": "GaAs", "note": "Its own record lists a doubt. ", "r²SCAN+rVV10": 1.32, "HSE06-D3(BJ)": 1.44, "rev-vdW-DF2": 1.21, "RPBE": 1.53, "ωB97M-V": 1.55}, {"member": "InAs", "note": "Its own record lists a doubt. ", "r²SCAN+rVV10": 1.38, "HSE06-D3(BJ)": 1.57, "rev-vdW-DF2": 1.29, "RPBE": 1.44, "ωB97M-V": 1.64}], "agreement": {"margin": 0.03, "all methods but RPBE": {"on_each_member's_sign": {"agree": 2, "disagree": 0}, "on_each_pair's_order": {"agree": 1, "disagree": 0}}, "all methods": {"on_each_member's_sign": {"agree": 2, "disagree": 0}, "on_each_pair's_order": {"agree": 0, "disagree": 1}}, "HSE06-D3(BJ) against r²SCAN+rVV10": {"on_each_member's_sign": {"agree": 2, "disagree": 0}, "on_each_pair's_order": {"agree": 1, "disagree": 0}, "mean_difference": 0.155, "mean_absolute_difference_as_percent_of_the_mean_size": 11.5, "mean_absolute_difference_in_changes_between_members_as_percent_of_their_mean_size": 116.7}, "rev-vdW-DF2 against r²SCAN+rVV10": {"on_each_member's_sign": {"agree": 2, "disagree": 0}, "on_each_pair's_order": {"agree": 1, "disagree": 0}, "mean_difference": -0.1, "mean_absolute_difference_as_percent_of_the_mean_size": 7.4, "mean_absolute_difference_in_changes_between_members_as_percent_of_their_mean_size": 33.3}, "ωB97M-V against r²SCAN+rVV10": {"on_each_member's_sign": {"agree": 2, "disagree": 0}, "on_each_pair's_order": {"agree": 1, "disagree": 0}, "mean_difference": 0.245, "mean_absolute_difference_as_percent_of_the_mean_size": 18.1, "mean_absolute_difference_in_changes_between_members_as_percent_of_their_mean_size": 50.0}, "RPBE against r²SCAN+rVV10": {"on_each_member's_sign": {"agree": 2, "disagree": 0}, "on_each_pair's_order": {"agree": 0, "disagree": 1}, "mean_difference": 0.135, "mean_absolute_difference_as_percent_of_the_mean_size": 10.0, "mean_absolute_difference_in_changes_between_members_as_percent_of_their_mean_size": 250.0}}}, {"quantity": "the saddle's energy from the gas, in eV", "methods_and_checks": ["Plane-wave PAW DFT on slabs in the DFT code, with no zero-point terms. A learned potential proposed the structures, r²SCAN+rVV10 converged them, and any other method is a single point on those. This sort of step missed our check against measurements. Against 3 measured activation energies of hydrides' and HCl's sticking on Si(001) and Ge(001), with zero-point terms added and the lowest of our mechanisms for each, r²SCAN+rVV10 was off by 0.33 eV on average (98% of their mean size), and too low in each. On the same structures the error was 0.26 eV (77%) in HSE06-D3(BJ), 0.21 eV (62%) in rev-vdW-DF2, 0.19 eV (57%) in RPBE. An apparent activation energy of sticking is only a rough measure of the saddle's energy from the gas. RPBE has no dispersion term, so can put a state that dispersion binds, as it does a large adsorbed molecule, far too high. The methods' agreement is therefore also counted without it."], "members": [{"member": "GaAs", "note": "Its own record lists a doubt. ", "r²SCAN+rVV10": 0.52, "HSE06-D3(BJ)": 0.42, "rev-vdW-DF2": 0.5, "RPBE": 1.53, "ωB97M-V": 0.71}, {"member": "InAs", "note": "Its own record lists a doubt. ", "r²SCAN+rVV10": 0.48, "HSE06-D3(BJ)": 0.44, "rev-vdW-DF2": 0.5, "RPBE": 1.44, "ωB97M-V": 0.68}], "agreement": {"margin": 0.03, "all methods but RPBE": {"on_each_member's_sign": {"agree": 2, "disagree": 0}, "on_each_pair's_order": {"agree": 0, "disagree": 0, "too_close_to_tell": 1}}, "all methods": {"on_each_member's_sign": {"agree": 2, "disagree": 0}, "on_each_pair's_order": {"agree": 0, "disagree": 0, "too_close_to_tell": 1}}, "HSE06-D3(BJ) against r²SCAN+rVV10": {"on_each_member's_sign": {"agree": 2, "disagree": 0}, "on_each_pair's_order": {"agree": 0, "disagree": 0, "too_close_to_tell": 1}, "mean_difference": -0.07, "mean_absolute_difference_as_percent_of_the_mean_size": 14.0, "mean_absolute_difference_in_changes_between_members_as_percent_of_their_mean_size": 150.0}, "rev-vdW-DF2 against r²SCAN+rVV10": {"on_each_member's_sign": {"agree": 2, "disagree": 0}, "on_each_pair's_order": {"agree": 0, "disagree": 0, "too_close_to_tell": 1}, "mean_difference": 0.0, "mean_absolute_difference_as_percent_of_the_mean_size": 4.0, "mean_absolute_difference_in_changes_between_members_as_percent_of_their_mean_size": 100.0}, "ωB97M-V against r²SCAN+rVV10": {"on_each_member's_sign": {"agree": 2, "disagree": 0}, "on_each_pair's_order": {"agree": 0, "disagree": 0, "too_close_to_tell": 1}, "mean_difference": 0.195, "mean_absolute_difference_as_percent_of_the_mean_size": 39.0, "mean_absolute_difference_in_changes_between_members_as_percent_of_their_mean_size": 25.0}, "RPBE against r²SCAN+rVV10": {"on_each_member's_sign": {"agree": 2, "disagree": 0}, "on_each_pair's_order": {"agree": 1, "disagree": 0}, "mean_difference": 0.985, "mean_absolute_difference_as_percent_of_the_mean_size": 197.0, "mean_absolute_difference_in_changes_between_members_as_percent_of_their_mean_size": 125.0}}}, {"quantity": "the adsorption energy, in eV", "methods_and_checks": ["Plane-wave PAW DFT on slabs in the DFT code, with no zero-point terms. A learned potential proposed the structures, r²SCAN+rVV10 converged them, and any other method is a single point on those. This sort of step missed our check against measurements. Against 3 measured activation energies of hydrides' and HCl's sticking on Si(001) and Ge(001), with zero-point terms added and the lowest of our mechanisms for each, r²SCAN+rVV10 was off by 0.33 eV on average (98% of their mean size), and too low in each. On the same structures the error was 0.26 eV (77%) in HSE06-D3(BJ), 0.21 eV (62%) in rev-vdW-DF2, 0.19 eV (57%) in RPBE. An apparent activation energy of sticking is only a rough measure of the saddle's energy from the gas. RPBE has no dispersion term, so can put a state that dispersion binds, as it does a large adsorbed molecule, far too high. The methods' agreement is therefore also counted without it."], "members": [{"member": "GaAs", "note": "Its own record lists a doubt. ", "r²SCAN+rVV10": -0.79, "HSE06-D3(BJ)": -1.02, "rev-vdW-DF2": -0.71, "RPBE": 0.37, "ωB97M-V": -0.84}, {"member": "InAs", "note": "Its own record lists a doubt. ", "r²SCAN+rVV10": -0.89, "HSE06-D3(BJ)": -1.13, "rev-vdW-DF2": -0.79, "RPBE": 0.38, "ωB97M-V": -0.96}], "agreement": {"margin": 0.03, "all methods but RPBE": {"on_each_member's_sign": {"agree": 2, "disagree": 0}, "on_each_pair's_order": {"agree": 1, "disagree": 0}}, "all methods": {"on_each_member's_sign": {"agree": 0, "disagree": 2}, "on_each_pair's_order": {"agree": 0, "disagree": 0, "too_close_to_tell": 1}}, "HSE06-D3(BJ) against r²SCAN+rVV10": {"on_each_member's_sign": {"agree": 2, "disagree": 0}, "on_each_pair's_order": {"agree": 1, "disagree": 0}, "mean_difference": -0.235, "mean_absolute_difference_as_percent_of_the_mean_size": 28.0, "mean_absolute_difference_in_changes_between_members_as_percent_of_their_mean_size": 10.0}, "rev-vdW-DF2 against r²SCAN+rVV10": {"on_each_member's_sign": {"agree": 2, "disagree": 0}, "on_each_pair's_order": {"agree": 1, "disagree": 0}, "mean_difference": 0.09, "mean_absolute_difference_as_percent_of_the_mean_size": 10.7, "mean_absolute_difference_in_changes_between_members_as_percent_of_their_mean_size": 20.0}, "ωB97M-V against r²SCAN+rVV10": {"on_each_member's_sign": {"agree": 2, "disagree": 0}, "on_each_pair's_order": {"agree": 1, "disagree": 0}, "mean_difference": -0.06, "mean_absolute_difference_as_percent_of_the_mean_size": 7.1, "mean_absolute_difference_in_changes_between_members_as_percent_of_their_mean_size": 20.0}, "RPBE against r²SCAN+rVV10": {"on_each_member's_sign": {"agree": 0, "disagree": 2}, "on_each_pair's_order": {"agree": 0, "disagree": 0, "too_close_to_tell": 1}, "mean_difference": 1.22, "mean_absolute_difference_as_percent_of_the_mean_size": 144.6, "mean_absolute_difference_in_changes_between_members_as_percent_of_their_mean_size": 110.0}}}, {"quantity": "the reaction energy, in eV", "methods_and_checks": ["Plane-wave PAW DFT on slabs in the DFT code, with no zero-point terms. A learned potential proposed the structures, r²SCAN+rVV10 converged them, and any other method is a single point on those. This sort of step missed our check against measurements. Against 3 measured activation energies of hydrides' and HCl's sticking on Si(001) and Ge(001), with zero-point terms added and the lowest of our mechanisms for each, r²SCAN+rVV10 was off by 0.33 eV on average (98% of their mean size), and too low in each. On the same structures the error was 0.26 eV (77%) in HSE06-D3(BJ), 0.21 eV (62%) in rev-vdW-DF2, 0.19 eV (57%) in RPBE. An apparent activation energy of sticking is only a rough measure of the saddle's energy from the gas. RPBE has no dispersion term, so can put a state that dispersion binds, as it does a large adsorbed molecule, far too high. The methods' agreement is therefore also counted without it."], "members": [{"member": "GaAs", "note": "Its own record lists a doubt. ", "r²SCAN+rVV10": -1.31, "HSE06-D3(BJ)": -1.63, "rev-vdW-DF2": -1.09, "RPBE": 0.23, "ωB97M-V": -1.4}, {"member": "InAs", "note": "Its own record lists a doubt. ", "r²SCAN+rVV10": -1.4, "HSE06-D3(BJ)": -1.7, "rev-vdW-DF2": -1.18, "RPBE": 0.01, "ωB97M-V": -1.49}], "agreement": {"margin": 0.03, "all methods but RPBE": {"on_each_member's_sign": {"agree": 2, "disagree": 0}, "on_each_pair's_order": {"agree": 1, "disagree": 0}}, "all methods": {"on_each_member's_sign": {"agree": 0, "disagree": 1, "too_close_to_tell": 1}, "on_each_pair's_order": {"agree": 1, "disagree": 0}}, "HSE06-D3(BJ) against r²SCAN+rVV10": {"on_each_member's_sign": {"agree": 2, "disagree": 0}, "on_each_pair's_order": {"agree": 1, "disagree": 0}, "mean_difference": -0.31, "mean_absolute_difference_as_percent_of_the_mean_size": 22.9, "mean_absolute_difference_in_changes_between_members_as_percent_of_their_mean_size": 22.2}, "rev-vdW-DF2 against r²SCAN+rVV10": {"on_each_member's_sign": {"agree": 2, "disagree": 0}, "on_each_pair's_order": {"agree": 1, "disagree": 0}, "mean_difference": 0.22, "mean_absolute_difference_as_percent_of_the_mean_size": 16.2, "mean_absolute_difference_in_changes_between_members_as_percent_of_their_mean_size": 0.0}, "ωB97M-V against r²SCAN+rVV10": {"on_each_member's_sign": {"agree": 2, "disagree": 0}, "on_each_pair's_order": {"agree": 1, "disagree": 0}, "mean_difference": -0.09, "mean_absolute_difference_as_percent_of_the_mean_size": 6.6, "mean_absolute_difference_in_changes_between_members_as_percent_of_their_mean_size": 0.0}, "RPBE against r²SCAN+rVV10": {"on_each_member's_sign": {"agree": 0, "disagree": 1, "too_close_to_tell": 1}, "on_each_pair's_order": {"agree": 1, "disagree": 0}, "mean_difference": 1.48, "mean_absolute_difference_as_percent_of_the_mean_size": 108.9, "mean_absolute_difference_in_changes_between_members_as_percent_of_their_mean_size": 144.4}}}]}